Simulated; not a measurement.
{"material": "amorphous Sb₃₅Ge₇Te₅₈", "nominal_atomic_percent": {"Ge": 7.0, "Sb": 35.0, "Te": 58.0}, "how_its_cells_were_made": "A learned potential (a NEP) cooled 6 melts of about 100 atoms (starting temperature 1200 K) at 0.7 to 6.3 K/ps, under 0.3 GPa, and another, PET-MAD, annealed them. VASP, in r²SCAN+rVV10 without spin, then relaxed each glass's atoms and volume at 0 K. The melts were cooled under a load, which was chosen to bring six trial glasses near their measured densities. So fast a quench leaves more disorder than a real glass has, and the composition may really crystallise or unmix.", "remarks": ["Some of these results are doubtful; see the notes after them."], "cell": "Number 5 of 5. One cell's values scatter about the glass's.", "atoms_in_the_cell": {"Ge": 7, "Sb": 36, "Te": 59}, "structure": {"method": "A learned potential's quench, last relaxed in r²SCAN+rVV10 by our DFT code.", "cubic_cell_side_angstrom": 15.315, "positions_angstrom": {"Ge": [[2.76, 6.2, 13.28], [0.5, 1.45, 8.53], [12.11, 2.82, 7.12], [13.67, 15.23, 11.24], [0.38, 12.72, 1.49], [13.61, 13.94, 2.22], [3.84, 11.12, 6.35]], "Sb": [[14.25, 0.97, 5.0], [3.5, 2.72, 6.67], [7.43, 0.48, 7.89], [2.55, 9.74, 2.81], [11.29, 12.27, 14.97], [5.94, 7.52, 6.22], [9.35, 11.83, 3.78], [7.26, 14.32, 0.93], [8.44, 3.77, 15.13], [13.09, 4.78, 13.86], [0.81, 12.11, 10.64], [10.09, 3.28, 8.83], [4.96, 11.7, 10.78], [9.19, 10.24, 0.04], [0.25, 8.73, 14.48], [5.33, 3.06, 2.57], [8.1, 11.33, 7.48], [8.27, 7.35, 12.65], [9.36, 10.81, 11.32], [0.66, 3.56, 11.55], [2.37, 0.9, 3.16], [13.26, 5.21, 6.41], [11.16, 1.12, 13.61], [7.44, 14.02, 13.31], [1.02, 7.34, 6.33], [4.94, 4.77, 10.36], [2.67, 8.38, 10.1], [7.33, 3.25, 11.09], [8.69, 14.79, 5.5], [13.4, 8.96, 10.93], [11.0, 8.32, 7.9], [11.42, 8.18, 3.83], [10.38, 4.21, 3.43], [3.95, 12.79, 0.28], [0.53, 4.97, 1.69], [7.07, 7.11, 1.93]], "Te": [[3.07, 13.05, 9.12], [1.43, 13.38, 14.48], [2.59, 6.66, 0.53], [11.75, 10.86, 2.59], [4.68, 7.61, 12.26], [4.66, 13.93, 12.75], [11.68, 3.08, 0.36], [7.22, 11.59, 1.73], [0.82, 3.98, 8.26], [1.05, 0.68, 11.03], [4.58, 2.12, 9.3], [3.56, 6.18, 6.98], [0.53, 6.72, 11.95], [9.69, 0.59, 9.6], [12.51, 2.41, 11.36], [10.46, 5.81, 5.85], [10.41, 12.86, 6.74], [11.32, 1.53, 4.95], [11.77, 10.72, 9.35], [7.88, 8.16, 9.97], [3.88, 9.98, 0.16], [1.96, 0.3, 6.7], [13.91, 10.7, 13.12], [8.83, 9.13, 4.57], [13.17, 4.76, 3.43], [9.72, 6.26, 1.28], [3.33, 3.68, 12.68], [6.72, 1.85, 13.52], [8.06, 3.06, 6.81], [13.38, 0.65, 8.02], [12.98, 9.09, 6.01], [3.87, 1.24, 0.8], [5.96, 5.2, 0.09], [6.56, 12.82, 5.64], [13.47, 14.92, 13.95], [8.01, 2.1, 2.18], [5.31, 1.19, 4.89], [1.36, 10.11, 5.75], [0.6, 7.21, 3.55], [10.12, 14.49, 1.05], [7.53, 12.93, 9.78], [5.13, 9.57, 4.31], [0.11, 9.88, 9.02], [10.87, 13.02, 12.24], [10.76, 8.69, 13.02], [4.82, 9.64, 8.42], [9.48, 4.86, 12.23], [6.86, 5.53, 4.26], [13.98, 13.52, 4.84], [2.48, 10.37, 12.14], [0.03, 3.16, 14.34], [15.02, 10.17, 1.63], [7.24, 10.99, 13.42], [7.37, 5.64, 8.53], [14.92, 1.05, 2.13], [2.57, 12.71, 3.07], [13.62, 6.94, 0.42], [2.27, 3.7, 3.79], [12.48, 6.31, 9.21]]}}, "density": {"method": "The volume that VASP's r²SCAN+rVV10 gave after the learned potential's quench.", "known_error": "It was about 4% under the measured density in 32 chalcogenide glasses and films.", "g_per_cm3": 5.74}, "thermal_conductivity": {"method": "Calculated by the harmonic theory of Allen and Feldman, in r²SCAN+rVV10 without spin, by our plane-wave PAW DFT code. That relaxed the cell's atoms again at its volume, to 0.003 eV/Å, and found its force constants by perturbation theory, at 300 eV and Γ. They were interpolated to 4×4×4 wavevectors, with the long-ranged forces of the Born charges. A mode's diffusivity sums its couplings to the others by the heat flux, and we gave that sum's delta function a Gaussian's standard deviation of 0.27 meV, which is four spacings of the lower half of the modes. The modes have Bose–Einstein statistics, and the structure is frozen at every temperature. Anharmonicity, the long free paths of sound waves, any electrons' heat and a film's interfaces are left out.", "known_error": "It usually reads low, and it failed its check on changes. For about 35 chalcogenide glasses and films at room temperature, it gave a median of about 0.75 of the measured value, and 0.6 to 1.15 for eight in ten. Most bulk selenides read about 0.7, as did Ge₂Sb₂Te₅, the best-measured film, while one laboratory's films and two Te-rich glasses mostly read high. It followed the changes among bulk Ge–Ga–Se glasses, but among like tellurides it did worse than assuming none. Other temperatures are unchecked, and many such glasses soften or crystallise below 600 K.", "at_300_k_w_per_m_k": 0.15, "along_x_y_and_z_at_300_k_w_per_m_k": [0.137, 0.134, 0.179], "by_temperature_w_per_m_k": {"100 K": 0.139, "150 K": 0.145, "200 K": 0.148, "250 K": 0.149, "300 K": 0.15, "400 K": 0.151, "500 K": 0.151, "600 K": 0.151}}, "dielectric_response": {"method": "Perturbation theory in r²SCAN+rVV10 by our DFT code, on one shifted k-point, with the ions' part from the harmonic modes at Γ. One soft mode can dominate that part in a cell.", "known_error": "These weren't checked against measurements, and defect levels in a quenched cell's gap can inflate them. In 99 chalcogenide cells the electronic constant was a median 6% above that of a method in VASP, and the static one 9%. In this cell, the program warned that the k-points may be too few for this response.", "electronic_dielectric_constant": 19.0, "static_dielectric_constant": 47.1, "mean_born_charges_e": {"Ge": 1.94, "Sb": 3.48, "Te": -2.35}}, "notes_on_the_results": {"remarks": ["3 of the 6 melts showed Bragg peaks at first, and ended amorphous only when cooled again, faster.", "1 of the 6 melts ended with crystallites or stacked layers, and is left out."]}, "run_times": ["r²SCAN+rVV10 relaxation, perturbation theory with a field and Allen–Feldman sums in our DFT code (102 atoms): 3,575 s on 16 vCPUs (AMD EPYC)."]}